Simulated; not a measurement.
{"formula": "Rb4SnO3", "space_group": "Cc", "property": "orbital make-up of the electronic states", "method": {"name": "r²SCAN+rVV10, with Löwdin's projections of the states", "program": "our DFT code", "known_error": "In our tests on 61 crystals, our DFT code and VASP agreed within 0.05 eV on a centre and 1 point on a share nine times in ten, but another choice of orbitals often changes a share by 10 to 60% of itself, and typically moves a centre by 0.1 eV, or by 0.3 for an early metal's d and 0.7 for a metal's p."}, "notes": ["Our DFT code projects the states on free atoms' orbitals, made orthogonal by Löwdin's method, and our own script averages over energy, so counts and shares are approximate.", "A shell's centre is the mean energy of the middle 80% of its filled states, over all its element's atoms, and its marks are the means around their 10% and 90% points. Its count includes its share of the bonds, so a formally empty shell has one too.", "What a shell has below the lowest energy that is counted, as in the 2s bands of N, O and F, is left out, so its count can be short.", "Energies are from the valence-band top, and states are counted down to −12 eV, or −17 for Rb 4p and Sn 5s. A shell may have gaps between its marks, so its centre is a mean and needn't be a level. Weight in a distant band can pull a mark far out, and the centre too.", "The shares of the highest filled and the lowest empty state are means over any states that are degenerate with them. Those within 0.3 eV can differ, since a flatter band nearby can outweigh that state.", "These states are calculated without spin–orbit coupling, which would split Rb 4p and Sn 5p.", "The remaining notes are on the crystal's structure and ground state.", "The gap in r²SCAN+rVV10 is typically 20 to 30% too narrow, by our tests."], "caution": "Some of these results are doubtful; see the notes after them.", "structure": {"cell": {"a": 6.599, "b": 19.239, "c": 6.897, "beta": 114.52}, "sites": [["Rb", "4a", 0, 0.028, 0], ["Rb", "4a", 0.0006, 0.45, 0.0177], ["Rb", "4a", 0.0663, 0.2116, 0.1583], ["Rb", "4a", 0.4487, 0.3411, 0.0874], ["Sn", "4a", 0.0281, 0.3625, 0.5004], ["O", "4a", 0.205, 0.3422, 0.3225], ["O", "4a", 0.252, 0.4259, 0.7238], ["O", "4a", 0.294, 0.0702, 0.8066]], "relaxed_in": "r²SCAN+rVV10", "starting_structure": "a calculated one from the Alexandria database"}, "values": {"filled_shells": {"Rb 4p": {"electrons_per_atom": 5.9, "centre_eV": -11.28, "lower_mark_eV": -12.1, "upper_mark_eV": -10.7}, "Sn 5s": {"electrons_per_atom": 1.2, "centre_eV": -5.02, "lower_mark_eV": -5.8, "upper_mark_eV": -0.2}, "Sn 5p": {"electrons_per_atom": 1.6, "centre_eV": -2.23, "lower_mark_eV": -3.1, "upper_mark_eV": -0.2}, "O 2p": {"electrons_per_atom": 5.2, "centre_eV": -1.81, "lower_mark_eV": -3.7, "upper_mark_eV": -0.9}}, "shares_within_0.3_eV_of_the_valence_band_top_percent": {"O 2p": 52, "Sn 5p": 20, "Sn 5s": 12, "the rest": 16}, "shares_within_0.3_eV_of_the_conduction_band_bottom_percent": {"Sn 5p": 12, "O 2p": 11, "Sn 5s": 3, "the rest": 74}, "shares_of_the_highest_filled_state_percent": {"O 2p": 55, "Sn 5p": 19, "Sn 5s": 15, "the rest": 11}, "shares_of_the_lowest_empty_state_percent": {"O 2p": 12, "Sn 5p": 9, "the rest": 79}}, "ground_state": {"method": "r²SCAN+rVV10", "program": "our DFT code", "energy_above_hull_meV_per_atom": 9, "magnetic_order": "none"}, "notes_on_the_results": {"notes": ["The highest energy at which Rb 4p holds most of the states is −10.51 eV, and the next band begins 4.65 eV above that.", "The rest of the states lies in shells that aren't named, such as most elements' outer s, or in no orbital, as between the atoms. At the conduction-band bottom it is so large that the named shells are a poor description. Most metals' empty p shells aren't projected on, so their neighbours' counts and shares take in part of that weight.", "The remaining notes are on the crystal's structure and ground state.", "The crystal's relaxation moved far from the starting structure.", "The crystal lies 9 meV per atom above another structure of this formula, one from the Materials Project in space group Pbca."]}, "run_times": {"this_property": ["Our DFT code, r²SCAN+rVV10 single point with density of states (16 atoms, 100 k-points, 900-point k-mesh for the density of states): 80 s on 16 vCPUs (AMD EPYC)."]}}